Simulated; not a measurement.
{"formula": "Na3YPu2Te6", "space_group": "C2/m", "property": "Bader charges", "method": {"name": "r²SCAN+rVV10, with Bader's analysis of the density", "program": "our DFT code", "known_error": "In our tests on over 100 crystals, our DFT code's and VASP's mean charges of an element differed by 0.01 e in the median, and by about 0.3 e at most, in perchlorates, where our DFT code's match a calculation with all the electrons."}, "notes": ["A Bader charge is not an oxidation state: in a salt it's usually smaller, and in an alloy it also counts how the atoms share the space.", "Our own script averages the atoms' charges, and gives any maximum of the density on a bond between two like atoms of a non-metal or metalloid to those atoms.", "The values leave out spin–orbit coupling.", "The remaining notes are on the crystal's structure and ground state.", "A partly filled 5f shell has several states in r²SCAN, and a calculation can end in one that is up to 0.1 eV per atom above the lowest, with another gap and another ranking of the magnetic orders.", "With moments on an open 5f shell, the gap in r²SCAN+rVV10 was typically one to two thirds of HSE06's in our tests, both without spin–orbit coupling, which may narrow them.", "r²SCAN+rVV10 can choose the wrong magnetic order, or give one to a crystal that really has none."], "caution": "The crystal's structure or ground state is in some doubt; see the notes after the results.", "values": {"mean_charges_e": {"Na": 0.85, "Y": 1.88, "Pu": 1.61, "Te": -1.28}, "mean_basin_volumes_Å3": {"Na": 10.2, "Y": 16.5, "Pu": 23.2, "Te": 48.5}}, "structure": {"cell": {"a": 7.789, "b": 13.385, "c": 7.807, "beta": 109.24}, "sites": [["Na", "2a", 0, 0, 0], ["Na", "4g", 0, 0.3322, 0], ["Y", "2d", 0, 0.5, 0.5], ["Pu", "4h", 0, 0.1667, 0.5], ["Te", "4i", 0.2509, 0, 0.7377], ["Te", "8j", 0.2429, 0.3358, 0.7384]], "relaxed_in": "r²SCAN+rVV10", "starting_structure": "a calculated one from the Alexandria database"}, "ground_state": {"method": "r²SCAN+rVV10", "program": "our DFT code", "energy_above_hull_meV_per_atom": 0, "magnetic_order": "antiferromagnetic"}, "notes_on_the_results": {"notes": ["The remaining notes are on the crystal's structure and ground state.", "The ground state's moments on plutonium are the spins alone, without the orbital moments that spin–orbit coupling brings. The real moments on plutonium, and their order, may be quite different, or they may vanish.", "The ground state's band edges weren't searched for again with spin–orbit coupling, so its gap with that may be too wide."]}, "run_times": {"this_property": ["Our DFT code, r²SCAN+rVV10 single point with Bader charges (24 atoms, 72 k-points, spin-polarised): 7.7 min on 16 vCPUs (Intel Xeon)."]}}